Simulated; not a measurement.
{"formula": "CoMnTe", "space_group": "F-43m", "property": "orbital make-up of the electronic states", "method": {"name": "r²SCAN, with Löwdin's projections of the states", "program": "our DFT code", "known_error": "In our tests on 61 crystals, our DFT code and VASP agreed within 0.05 eV on a centre and 1 point on a share nine times in ten, but another choice of orbitals often changes a share by 10 to 60% of itself, and typically moves a centre by 0.1 eV, or by 0.3 for an early metal's d and 0.7 for a metal's p."}, "notes": ["Our DFT code projects the states on free atoms' orbitals, made orthogonal by Löwdin's method, and our own script averages over energy, so counts and shares are approximate.", "A shell's centre is the mean energy of the middle 80% of its filled states, over all its element's atoms, and its marks are the means around their 10% and 90% points. Its count includes its share of the bonds, so a formally empty shell has one too.", "Energies are from the Fermi level, and states are counted down to −12 eV, or −17 for Te 5s and Te 5p. A shell may have gaps between its marks, so its centre is a mean and needn't be a level. Weight in a distant band can pull a mark far out, and the centre too.", "Densities of states are of both spins, and are converged to about 5%, except beside narrow peaks and in dips. Those at the Fermi level are averaged over about 0.1 eV, so beside a steep edge they take in its tail.", "The rest of the states lies in shells that aren't named, such as most elements' outer s, or in no orbital, as between the atoms. Most metals' empty p shells aren't projected on, so their neighbours' counts and shares take in part of that weight.", "These states are calculated without spin–orbit coupling, which would split Te 5p.", "The remaining notes are on the crystal's structure and ground state.", "r²SCAN can give a metal moments that are too large, or that the real one lacks, and can choose the wrong order.", "r²SCAN's large moments on Mn made several metals' volumes over 5% too large in our tests.", "r²SCAN puts the magnetic metals Cr, Fe and Co too low in energy beside many of their compounds, so this crystal's energy above the hull may be too high."], "structure": {"cell": {"a": 5.845}, "sites": [["Co", "4a", 0, 0, 0], ["Mn", "4c", 0.25, 0.25, 0.25], ["Te", "4d", 0.75, 0.75, 0.75]], "relaxed_in": "r²SCAN", "starting_structure": "a calculated one from the Materials Project"}, "values": {"filled_shells": {"Co 3d": {"electrons_per_atom": 8.1, "centre_eV": -1.65, "lower_mark_eV": -3.8, "upper_mark_eV": -0.6}, "Mn 3d": {"electrons_per_atom": 5.6, "centre_eV": -2.79, "lower_mark_eV": -4.6, "upper_mark_eV": -1.0}, "Te 5s": {"electrons_per_atom": 1.7, "centre_eV": -13.05, "lower_mark_eV": -13.7, "upper_mark_eV": -9.7}, "Te 5p": {"electrons_per_atom": 4.4, "centre_eV": -5.15, "lower_mark_eV": -7.0, "upper_mark_eV": -2.2}}, "states_at_the_fermi_level_per_eV_per_atom": 0.41, "mean_states_per_eV_per_atom_in_ranges_from_the_fermi_level": {"−1.5 to 0 eV": 1.17, "−0.3 to 0 eV": 0.5, "0 to 0.3 eV": 0.37, "0 to 1.5 eV": 0.33}, "shares_at_the_fermi_level_percent": {"Co 3d": 59, "Te 5p": 17, "Mn 3d": 14, "Te 5s": 2, "the rest": 8}, "states_at_the_fermi_level_per_eV_per_atom_of_its_element": {"Co 3d": 0.74, "Mn 3d": 0.18, "Te 5s": 0.024, "Te 5p": 0.21}}, "ground_state": {"method": "r²SCAN", "program": "our DFT code", "energy_above_hull_meV_per_atom": 257, "magnetic_order": "ferromagnetic"}, "notes_on_the_results": {"notes": ["Within 1.5 eV of the Fermi level the density of states, per eV and atom and averaged over about 0.1 eV, is highest (3.05) at the lower end of that range. Within 1.5 eV of the Fermi level it is lowest (0.16) at +0.95 eV."]}, "run_times": {"this_property": ["Our DFT code, r²SCAN single point with density of states (3 atoms, 11×11×11 k-mesh, 19×19×19 k-mesh for the density of states, spin-polarised): 36 s on 4 vCPUs (AMD EPYC)."]}}